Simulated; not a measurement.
{"formula": "AgMnIrCl6", "space_group": "P-31c", "property": "electric field gradients and quadrupole couplings", "method": {"name": "r²SCAN+U (U = 1.7 eV on Mn)", "program": "dft", "known_error": "These runs use the DFT code's usual PAW data, as the ground state did."}, "notes": ["The gradients are for atoms at rest. Vzz is the tensor's principal value of largest size. A coupling is the size of eQVzz/h, for the isotope's tabulated quadrupole moment Q (Stone, IAEA, INDC(NDS)-0833, 2021).", "Spin–orbit coupling is left out, which can move the gradients at and beside Ir. In our tests it moved some heavy elements' by next to nothing, and Bi's in Bi₂Se₃ by over half.", "The gradients are those of the magnetic state, whose order, uneven filling of the orbitals or slight distortion can give a site a gradient or an asymmetry that the structure's symmetry forbids. Where it makes a site's atoms differ, the largest is given. An NQR line leaves out the hyperfine field of that order, which would split it.", "The remaining notes are on the crystal's structure and ground state.", "In our tests on five chlorides and bromides, the gap in r²SCAN with a U was up to 1.5 eV too narrow.", "With spin–orbit coupling a gap in r²SCAN+U is usually too narrow, so it needn't be nearer the real one than the gap without.", "r²SCAN+U can choose the wrong magnetic order, or give one to a crystal that really has none."], "caution": "The crystal's structure or ground state is in some doubt; see the notes after the results.", "values": {"sites": {"Ag": {"Vzz_1e21_V_per_m2": -1.99, "asymmetry": 0.0}, "Mn": {"Vzz_1e21_V_per_m2": 1.12, "asymmetry": 0.0, "isotope": "55Mn", "quadrupole_coupling_size_MHz": 8.96, "highest_NQR_line_MHz": 2.69}, "Ir": {"Vzz_1e21_V_per_m2": -0.35, "asymmetry": 0.0, "Vzz_axis": "along c", "isotope": "191Ir", "quadrupole_coupling_size_MHz": 6.88, "highest_NQR_line_MHz": 3.44}, "Cl": {"Vzz_1e21_V_per_m2": 17.8, "asymmetry": 0.75, "isotope": "35Cl", "quadrupole_coupling_size_MHz": 35.1, "highest_NQR_line_MHz": 19.2}}}, "structure": {"cell": {"a": 6.306, "c": 11.825}, "sites": [["Ag", "2b", 0, 0, 0], ["Mn", "2c", "1/3", "2/3", 0.25], ["Ir", "2d", "2/3", "1/3", 0.25], ["Cl", "12i", 0.0217, 0.3675, 0.6346]], "relaxed_in": "r²SCAN+U (U = 1.7 eV on Mn)", "starting_structure": "a calculated one from the Alexandria database"}, "ground_state": {"method": "r²SCAN+U", "program": "dft", "energy_above_hull_meV_per_atom": 15, "magnetic_order": "antiferromagnetic", "kind_of_order_is_decided_in_this_method": false}, "notes_on_the_results": {"notes": ["By Löwdin's projections in the DFT code, Ir's d orbitals hold 7.66 electrons, and dxy + dx²−y² − (dxz + dyz)/2 − dz² is +0.01, with z along the axis of Vzz. These counts move charge from anions to cations, so they compare only between sites with like neighbours, and to about 0.03 electron. A positive imbalance makes Vzz more positive, but uneven p orbitals, which aren't counted, often outweigh it.", "The gradient at Ir is less sure than the known error says.", "The remaining notes are on the crystal's structure and ground state.", "The magnetic order is undecided, since the lowest states are too close to rank with confidence.", "The gap depends on the order: in r²SCAN+U and on the same k-points, another state, with a net moment of 5.0 μB per formula unit, has a gap that is 0.11 eV narrower."]}, "run_times": {"this_property": ["r²SCAN+U single point with electric field gradients (18 atoms, 144 k-points, spin-polarised): 3.2 min on 4 vCPUs (Intel Xeon).", "r²SCAN+U single point (18 atoms, 144 k-points, spin-polarised): 60 s on 16 vCPUs (Intel Xeon).", "Together these used 29 vCPU-minutes."]}}